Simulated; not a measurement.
{"formula": "SnMo6S8", "space_group": "R-3", "property": "Bader charges", "method": {"name": "r²SCAN, with Bader's analysis of the density", "program": "our DFT code", "known_error": "In our tests on over 100 crystals, our DFT code's and VASP's mean charges of an element differed by 0.01 e in the median, and by about 0.3 e at most, in perchlorates, where our DFT code's match a calculation with all the electrons."}, "notes": ["Sites are numbered by element in the order of the structure's list, and are given only where an element's atoms differ by 0.05 e or more.", "A Bader charge is not an oxidation state: in a salt it's usually smaller, and in an alloy it also counts how the atoms share the space.", "Our own script averages the atoms' charges, and gives any maximum of the density on a bond between two like atoms of a non-metal or metalloid to those atoms.", "Electrons between the atoms, as in an electride, count as an atom's unless the density has a maximum there.", "The values leave out spin–orbit coupling."], "structure": {"cell": {"a": 9.273, "c": 11.417}, "sites": [["Sn", "3a", 0, 0, 0], ["Mo", "18f", 0.014, 0.1719, 0.4031], ["S", "6c", 0, 0, 0.2418], ["S", "18f", 0.0085, 0.3774, 0.2516]], "relaxed_in": "r²SCAN", "starting_structure": "a calculated one from the Materials Project"}, "values": {"mean_charges_e": {"Sn": 1.2, "Mo": 1.02, "S": -0.91}, "charges_of_unlike_sites_e": {"S1": -0.85, "S2": -0.93}, "mean_basin_volumes_Å3": {"Sn": 22.4, "Mo": 13.2, "S": 22.7}}, "ground_state": {"method": "r²SCAN", "program": "our DFT code", "energy_above_hull_meV_per_atom": 29, "magnetic_order": "none"}, "notes_on_the_results": {"notes": ["The remaining notes are on the crystal's structure and ground state.", "The ground state's Fermi level lies about 0.3 eV below a gap of about 1.1 eV, with 2 holes between them for every 15 atoms."]}, "run_times": {"this_property": ["Our DFT code, r²SCAN single point with Bader charges (15 atoms, 324 k-points): 12 s on 16 vCPUs (AMD EPYC)."]}}